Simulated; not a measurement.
{"formula": "Sr2PtGa3", "space_group": "P6_3/mmc", "property": "relaxed structure and formation energy", "method": {"name": "r²SCAN", "program": "dft", "known_error": "On alloys and other crystals with few anions or none in our tests, it missed measured formation enthalpies by 0.05 eV per atom and volumes by 1.5% on average. Its competing phases and elements may have used any of our builds. Put on one zero, their energies agreed within 0.13 meV per atom in nine of ten, but about one magnetic run in fifty ended in another state."}, "notes": ["A learned potential took the relaxation's first steps, and DFT finished it. No distortion of lower symmetry was looked for, except any that an order of spins or orbitals brings, so the crystal may be unstable against one.", "The values with spin–orbit coupling rest on a further run, with no atom moved. All the others leave it out.", "The hull is built from a list of measured and predicted phases of these elements, in the same method. Most of those were relaxed by a learned potential and then loosely by DFT, which in a few left the potential's cell as it was.", "In our tests the cohesive energies of 22 transition metals missed by 0.4 eV per atom on average, and a compound carries its elements' errors in proportion.", "The states at the Fermi level are averaged over about 0.1 eV.", "The formation energy is relative to fcc Sr (ferromagnetic in r²SCAN, unlike the real metal; the moments lower that metal by about 8 meV per Sr atom), fcc Pt and α-Ga."], "values": {"formation_energy_eV_per_atom": -0.677, "energy_above_hull_meV_per_atom": 84, "cohesive_energy_eV_per_atom": 3.64, "band_gap_eV": 0.0, "states_at_fermi_level_per_eV_per_atom": 0.31, "unenhanced_sommerfeld_coefficient_mJ_per_K2_per_mol_of_atoms": 0.73, "density_g_per_cm3": 7.45, "volume_Å3_per_atom": 21.54, "magnetic_order": "none", "formation_energy_with_spin_orbit_eV_per_atom": -0.671, "band_gap_with_spin_orbit_eV": 0.0, "states_at_fermi_level_with_spin_orbit_per_eV_per_atom": 0.3, "dimensions_of_bonding": 3, "is_polar": false, "nearest_neighbours_Å": {"Pt–Ga": 2.7, "Sr–Ga": 3.19}, "neighbours": {"Sr": "9 Ga (3 at 3.19 and 6 at 3.40 Å), 3 Pt at 3.40 Å and 4 Sr (3 at 3.48 and 1 at 3.50 Å)", "Pt": "6 Ga at 2.70 Å and 6 Sr at 3.40 Å [icosahedron]", "Ga": "2 Pt at 2.70 Å, 4 Ga (2 at 2.74 and 2 at 3.10 Å) and 6 Sr (2 at 3.19 and 4 at 3.40 Å) [icosahedron]"}, "lowest_mixture_of_other_formulas": [{"formula": "SrGa2", "space_group": "P6/mmm", "share_of_atoms": 0.5, "formation_energy_eV_per_atom": -0.602, "structure_is_from": "the Materials Project"}, {"formula": "SrPtGa", "space_group": "P2_13", "share_of_atoms": 0.5, "formation_energy_eV_per_atom": -0.92, "structure_is_from": "Alexandria"}], "energy_above_that_mixture_meV_per_atom": 84}, "structure": {"cell": {"a": 5.833, "c": 8.771}, "sites": [["Sr", "4f", "1/3", "2/3", 0.0506], ["Pt", "2a", 0, 0, 0], ["Ga", "6h", 0.8436, 0.6872, 0.25]], "relaxed_in": "r²SCAN", "before_relaxation": {"source": "a calculated one from the Alexandria database", "space_group": "P6_3/mmc", "cell": {"a": 5.86, "c": 8.915}, "sites": [["Sr", "4f", "1/3", "2/3", 0.0519], ["Pt", "2a", 0, 0, 0], ["Ga", "6h", 0.8425, 0.685, 0.25]]}}, "notes_on_the_results": {"notes": ["Another structure of this formula, one from Alexandria in space group Pmm2, lies 43 meV per atom below the crystal. That structure has a formation energy of −0.719 eV per atom and 25.0 Å³ per atom, and is listed with 6 atoms in its primitive cell. On its own mesh of k-points, that structure's gap is zero in r²SCAN.", "No moments survive from a start with parallel spins."]}, "run_times": {"relaxation_and_ground_state": ["The learned potential PET-MAD, first guess at the structure, which DFT may not use (12 atoms): 13 s on 4 vCPUs (AMD EPYC).", "r²SCAN single point, 4 runs (12 atoms): from 13 s (144 k-points, spin-polarised, light settings) to 41 s (486 k-points) on 4 vCPUs (Intel Xeon), summing to 90 s.", "r²SCAN relaxation (12 atoms, 245 k-points, 5 steps): 17 s on 16 vCPUs (Intel Xeon).", "r²SCAN single point with band energies (12 atoms, 245 k-points, bands at 100 k-points): 12 s on 16 vCPUs (Intel Xeon).", "r²SCAN single point with density of states (12 atoms, 100 k-points, 800-point k-mesh for the density of states): 40 s on 4 vCPUs (Intel Xeon).", "r²SCAN+SOC single point with density of states (12 atoms, 100 k-points, 800-point k-mesh for the density of states): 39 s on 16 vCPUs (Intel Xeon).", "Together these used 28 vCPU-minutes."]}}